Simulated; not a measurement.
{"formula": "RbK2GaSb2", "space_group": "Ibam", "property": "Mössbauer parameters", "of": {"nucleus": "121Sb"}, "method": {"name": "r²SCAN+rVV10", "program": "dft", "known_error": "In our tests its isomer shifts missed 16 measured ones by 0.5 mm/s on average, and its quadrupole couplings missed 83 measured ones of various elements, three of them Sb's, by 10% in the median."}, "notes": ["The parameters are for atoms at rest. Velocities are for the γ ray of 37.13 keV. The coupling is eQVzz, for the ground level's tabulated quadrupole moment Q of −543 mb (Stone, IAEA, INDC(NDS)-0833, 2021).", "The isomer shift is against InSb, from the density at the nucleus by a straight line that is fitted to the measured shifts of 16 sites. In our tests that line put InSb itself at +0.47 mm/s, and not at zero. How well it ranks similar crystals hasn't been tested.", "Spin–orbit coupling is left out, which can move the gradients at and beside Sb. In our tests it moved some heavy elements' by next to nothing, and Bi's in Bi₂Se₃ by over half.", "The remaining notes are on the crystal's structure and ground state.", "Without spin–orbit coupling, a narrow gap in r²SCAN+rVV10 of a compound of Sb, Te, Hg or Tl can be too wide as well as too narrow."], "structure": {"cell": {"a": 9.007, "b": 14.138, "c": 7.271}, "sites": [["Rb", "4a", 0, 0, 0.25], ["K", "8j", 0.1781, 0.3244, 0], ["Ga", "4b", 0.5, 0, 0.25], ["Sb", "8j", 0.177, 0.5924, 0]], "relaxed_in": "r²SCAN+rVV10", "starting_structure": "a calculated one from the Open Quantum Materials Database"}, "values": {"sites": {"Sb": {"isomer_shift_mm_per_s": 0.51, "quadrupole_coupling_mm_per_s": 10.23, "Vzz_1e21_V_per_m2": -23.3, "asymmetry": 0.52, "Vzz_axis": "at 89° to its shortest bond (to Ga)"}}}, "ground_state": {"method": "r²SCAN+rVV10", "program": "dft", "energy_above_hull_meV_per_atom": 29, "magnetic_order": "none"}, "notes_on_the_results": {"notes": ["By Löwdin's projections, Sb's valence shell holds 1.63 s and 4.17 p electrons, of which the p orbital along the axis of Vzz holds 1.66 electrons, and the two across it 1.26 each on average. These counts move charge from anions to cations, so they compare only between sites with like neighbours, and to about 0.03 electron. In our tests such counts followed large changes of a gradient, but not always those of about 10%. In a few test crystals an s electron was worth about −19 mm/s of shift, and a p electron +1."]}, "run_times": {"this_property": ["r²SCAN+rVV10 single point with electric field gradients (12 atoms, 96 k-points): 36 s on 4 vCPUs (Intel Xeon).", "r²SCAN+rVV10 single point (12 atoms, 96 k-points): 51 s on 4 vCPUs (Intel Xeon).", "Together these used 5.8 vCPU-minutes."]}}